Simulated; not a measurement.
{"formula": "Na3Li3CoCl8", "space_group": "R-3m", "property": "band gap", "method": {"name": "HSE06, without phonons or spin–orbit coupling", "program": "dft", "known_error": "In our tests on 44 magnetic insulators of 3d metals, HSE06 missed the measured gap, mostly an edge of absorption, by 0.7 eV on average, and was usually too wide."}, "notes": ["Whether the gap is direct is judged in the zone of the magnetic cell, which is twice as large as the crystal's primitive cell and folds its bands.", "Excitations within a partly filled d shell can absorb light far below this gap.", "The remaining notes are on the crystal's structure and ground state.", "r²SCAN+U can choose the wrong magnetic order, or give one to a crystal that really has none."], "values": {"band_gap_eV": 4.52, "gap_type": "direct", "least_direct_gap_eV": 4.52, "sizes_of_the_largest_moments_within_atomic_spheres_μB": {"Co": 2.7}}, "structure": {"cell": {"a": 7.454, "c": 18.971}, "sites": [["Na", "9d", 0.5, 0, 0.5], ["Li", "9e", 0.5, 0, 0], ["Co", "3a", 0, 0, 0], ["Cl", "6c", 0, 0, 0.2568], ["Cl", "18h", 0.1599, 0.8401, 0.0725]], "relaxed_in": "r²SCAN+U (U = 2.3 eV on Co)", "starting_structure": "a calculated one from the Alexandria database"}, "ground_state": {"method": "r²SCAN+U", "program": "dft", "energy_above_hull_meV_per_atom": 9, "band_gap_eV": 3.44, "magnetic_order": "antiferromagnetic"}, "notes_on_the_results": {"notes": ["The remaining notes are on the crystal's structure and ground state.", "The spins lie 7.5 Å or more apart and hardly couple, so they would be paramagnetic at all but the lowest temperatures."]}, "run_times": {"this_property": ["HSE06 single point with band energies (30 atoms, 8 k-points, bands at 5 k-points, spin-polarised): 2.7 min on 16 vCPUs (Intel Xeon)."]}}